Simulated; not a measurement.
{"formula": "AgSn", "space_group": "Cmcm", "property": "Mössbauer parameters", "of": {"nucleus": "119Sn"}, "method": {"name": "r²SCAN", "program": "dft", "known_error": "In our tests its isomer shifts missed 27 measured ones by 0.12 mm/s on average, and its splittings were typically a quarter off, and too large for tin(II)."}, "notes": ["The parameters are for atoms at rest. Velocities are for the γ ray of 23.87 keV. The splitting has the sign of eQVzz, for the excited level's tabulated quadrupole moment Q of −132 mb (Stone, IAEA, INDC(NDS)-0833, 2021).", "The isomer shift is against CaSnO₃ or SnO₂, from the density at the nucleus by a straight line that is fitted to the measured shifts of 27 sites. How well it ranks similar crystals hasn't been tested.", "Spin–orbit coupling is left out, which can move the gradients at and beside Sn. In our tests it moved some heavy elements' by next to nothing, and Bi's in Bi₂Se₃ by over half.", "The remaining notes are on the crystal's structure and ground state.", "r²SCAN puts grey tin, the reference for Sn, about 0.1 eV per atom too far below white tin, the metal (against the real difference in Mehl et al., arXiv:2010.07168). So a metal's formation energy can be about 0.1 eV too high for each Sn atom, as our fit to measured intermetallics also finds, with a wide scatter. That changes its energy above the hull only where elemental Sn is a competing phase."], "caution": "The crystal's structure or ground state is in some doubt; see the notes after the results.", "structure": {"cell": {"a": 3.71, "b": 10.615, "c": 4.499}, "sites": [["Ag", "4c", 0, 0.0841, 0.25], ["Sn", "4c", 0, 0.3561, 0.25]], "relaxed_in": "r²SCAN", "starting_structure": "a calculated one from the Alexandria database"}, "values": {"sites": {"Sn": {"isomer_shift_mm_per_s": 2.69, "quadrupole_splitting_mm_per_s": -0.24, "Vzz_1e21_V_per_m2": 2.84, "asymmetry": 0.46, "Vzz_axis": "along a"}}}, "ground_state": {"method": "r²SCAN", "program": "dft", "energy_above_hull_meV_per_atom": 130, "magnetic_order": "none"}, "notes_on_the_results": {"notes": ["By Löwdin's projections, Sn's valence shell holds 1.76 s and 2.68 p electrons, of which the p orbital along the axis of Vzz holds 0.86 electrons, and the two across it 0.91 each on average. These counts move charge from anions to cations, so they compare only between sites with like neighbours, and to about 0.03 electron. In our tests an imbalance of under 0.2 electron followed the gradient poorly. In a few test crystals an s electron was worth about +3.6 mm/s of shift, and a p electron −0.4.", "The remaining notes are on the crystal's structure and ground state.", "Another structure of this formula, one built by analogy with a form of AuSn, in space group P6_3/mmc, lies 30 meV per atom below the crystal."]}, "run_times": {"this_property": ["r²SCAN single point with electric field gradients, 2 runs (4 atoms): 10 s (4,374 k-points) and 29 s (11,616 k-points) on 16 vCPUs (AMD EPYC).", "r²SCAN single point (4 atoms, 2,400 k-points): 36 s on 4 vCPUs (Intel Xeon).", "Together these used 13 vCPU-minutes."]}}